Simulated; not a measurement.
{"formula": "K3Y(BO3)2", "space_group": "P-3m1", "property": "Bader charges", "method": {"name": "r²SCAN, with Bader's analysis of the density", "program": "our DFT code", "known_error": "In our tests on over 100 crystals, our DFT code's and VASP's mean charges of an element differed by 0.01 e in the median, and by about 0.3 e at most, in perchlorates, where our DFT code's match a calculation with all the electrons."}, "notes": ["A Bader charge is not an oxidation state: in a salt it's usually smaller, and in an alloy it also counts how the atoms share the space.", "Our own script averages the atoms' charges, and gives any maximum of the density on a bond between two like atoms of a non-metal or metalloid to those atoms.", "The remaining notes are on the crystal's structure and ground state.", "The gap in r²SCAN is typically 20 to 30% too narrow, by our tests."], "caution": "The crystal's structure or ground state is in some doubt; see the notes after the results.", "values": {"mean_charges_e": {"K": 0.85, "Y": 2.28, "B": 2.4, "O": -1.6}, "mean_basin_volumes_Å3": {"K": 19.8, "Y": 12.4, "B": 1.7, "O": 17.3}}, "structure": {"cell": {"a": 5.524, "c": 6.797}, "sites": [["K", "1a", 0, 0, 0], ["K", "2d", "1/3", "2/3", 0.2571], ["Y", "1b", 0, 0, 0.5], ["B", "2d", "1/3", "2/3", 0.702], ["O", "6i", 0.1887, 0.8113, 0.7012]], "relaxed_in": "r²SCAN", "starting_structure": "a calculated one from the Alexandria database"}, "ground_state": {"method": "r²SCAN", "program": "our DFT code", "energy_above_hull_meV_per_atom": 6, "magnetic_order": "none"}, "notes_on_the_results": {"notes": ["The remaining notes are on the crystal's structure and ground state.", "The crystal lies 6 meV per atom above another structure of this formula, one from the Materials Project in space group Pnnm."]}, "run_times": {"this_property": ["Our DFT code, r²SCAN single point with Bader charges (12 atoms, 288 k-points): 29 s on 4 vCPUs (Intel Xeon)."]}}